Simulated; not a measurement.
{"formula": "CsRbAgAs", "space_group": "P2_1/m", "property": "refractive index and optical absorption", "method": {"name": "r²SCAN+rVV10 by independent particles, moved to HSE06's gap, without excitons, local fields, phonons or spin–orbit coupling", "program": "dft", "known_error": "In our tests on 54 crystals with direct gaps over 1.2 eV, it missed the refractive index measured below the gap by 3% on average, while Abbe numbers were about a quarter too high, and absorption near the edge was often only half the measured."}, "notes": ["The onsets share the error of HSE06's gap. In our tests on 80 compounds of Cu or Ag, HSE06 missed the measured gap by 0.35 eV on average, and was usually too narrow.", "The remaining notes are on the crystal's structure and ground state.", "The gap in r²SCAN+rVV10 is typically 20 to 30% too narrow, by our tests."], "caution": "Some of these results are doubtful; see the notes after them.", "structure": {"cell": {"a": 6.487, "b": 6.218, "c": 6.991, "beta": 106.41}, "sites": [["Cs", "2e", 0.4535, 0.25, 0.8194], ["Rb", "2e", 0.8051, 0.25, 0.4915], ["Ag", "2a", 0, 0, 0], ["As", "2e", 0.2287, 0.25, 0.2612]], "relaxed_in": "r²SCAN+rVV10", "starting_structure": "a calculated one from the Open Quantum Materials Database"}, "values": {"refractive_index_at_long_wavelengths": 2.56, "electronic_permittivity": 6.55, "refractive_index_at_589_nm": 3.19, "refractive_index_at_589_nm_by_polarisation": {"at 36° from a": 2.62, "at 52° from c": 3.26, "along b": 3.6}, "birefringence_at_long_wavelengths": 0.328, "birefringence_at_589_nm": 0.972, "abbe_number": null, "onset_of_direct_absorption_at_1_per_μm_eV": 1.89, "onset_above_band_gap_eV": 0.21, "onset_of_direct_absorption_at_10_per_μm_eV": 2.43, "direct_absorption_at_589_nm_per_μm": 1.4, "efficiency_of_an_ideal_solar_cell_0.5_μm_thick_by_direct_absorption_percent": 22.1}, "ground_state": {"method": "r²SCAN+rVV10", "program": "dft", "energy_above_hull_meV_per_atom": 1, "magnetic_order": "none"}, "notes_on_the_results": {"notes": ["Every transition is moved up by 0.38 eV, which makes the least direct gap 1.69 eV, as in HSE06. That is also its band gap, to within 0.02 eV.", "The transition across r²SCAN+rVV10's least direct gap, at Γ, is weak: its Kane energy 2|p|²/m is 0.27 eV, as a mean over polarisations. The first transition at that point whose mean Kane energy is 1 eV or more lies 0.44 eV higher.", "Some polarisation reaches 1 per μm at 1.75 eV, and at 2.26 eV all of them do, a spread of 0.51 eV. The first polarisation lies at 34° from c and the last nearly perpendicular to the ab plane, 45° apart.", "Up to 9 eV, the mean ε₂, smoothed by 0.1 eV, has a peak of 11 at 3.4 eV.", "Light of 589 nm lies above the direct gap, so the index there is the real part of a complex one, which we haven't tested and which can change fast with the wavelength. The mean index rises by 0.5711 from 656 to 486 nm, for an Abbe number of 3.8, which doesn't count, since the crystal absorbs at or near those wavelengths.", "Sunlight (AM1.5G) offers 23.1 mA/cm² above the band gap of 1.68 eV, of which a film 500 nm thick on a mirror, with no reflection at its front, absorbs 17.5. With only the radiative loss of a perfect absorber with that gap, a film's efficiency would be 22.1%."]}, "run_times": {"this_property": ["HSE06 single point with band energies (8 atoms, 72 k-points, bands at 5 k-points): 29 s on 16 vCPUs (Intel Xeon).", "r²SCAN+rVV10 single point with independent-particle optics (8 atoms, 72 k-points, 36-point k-mesh for the optics, 99 bands, k·p interpolation between the k-points): 67 s on 4 vCPUs (Intel Xeon).", "r²SCAN+rVV10 single point with independent-particle optics (8 atoms, 72 k-points, 1 k-point for the optics, 14 empty bands): 39 s on 4 vCPUs (Intel Xeon).", "Together these used 15 vCPU-minutes."]}}